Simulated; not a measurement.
{"formula": "Al2WO6", "space_group": "P4_2/mnm", "property": "vacancy", "of": {"defect": "W vacancy", "ends_as": "Al on W's site, 3.5 Å from a vacancy of Al", "charge": 0}, "method": {"name": "r²SCAN supercell, relaxed in a fixed cell", "program": "dft", "known_error": "In 25 pure metals the vacancy's energy was 0.3 eV from the measured one on average and up to 1.1 eV off, and five vacancies other than O's in compounds with a gap were 0.2 to 1.1 eV too low; no alloy or metallic compound was checked, and of magnetic compounds only two oxides, whose O vacancies were 0.3 and 0.9 eV too high."}, "notes": ["It is in a supercell of 108 atoms that repeats every 10.0 Å.", "In the compound the chemical potential of W is at most its element's, and wherever it is lower, the vacancy costs less by as much.", "Only the neutral defect was calculated, though in a crystal with a gap a charged one may cost less.", "The values leave out spin–orbit coupling.", "The remaining notes are on the crystal's structure and ground state.", "The gap in r²SCAN is typically 20 to 30% too narrow, by our tests."], "caution": "Some of these results are doubtful; see the notes after them.", "structure": {"cell": {"a": 4.486, "c": 8.604}, "sites": [["Al", "4e", 0, 0, 0.3359], ["W", "2a", 0, 0, 0], ["O", "4f", 0.3048, 0.3048, 0], ["O", "8j", 0.3017, 0.3017, 0.3338]], "relaxed_in": "r²SCAN", "starting_structure": "a calculated one from the Alexandria database"}, "values": {"formation_energy_with_its_atom_put_in_its_element_eV": 15.13, "the_same_with_no_atom_moved_eV": 18.29, "element_as": "bcc W (space group Im-3m)", "change_of_net_moment_muB": null}, "ground_state": {"method": "r²SCAN", "program": "dft", "energy_above_hull_meV_per_atom": 13, "magnetic_order": "none"}, "notes_on_the_results": {"notes": ["Relaxing moves the nearest atoms: 6 O by between 0.37 Å inwards and 0.08 Å outwards. That counts only the distance from the site, and the whole move is up to 0.91 Å. One Al atom moves into the empty site and leaves its own, so the defect is an antisite, 3.5 Å from a vacancy of Al. The distances that shorten by 0.4 Å or more, to under 3.6 Å, are 1 Al–O from 5.30 to 1.77 Å, 1 Al–O from 3.41 to 1.80 Å, 1 Al–O from 3.41 to 1.91 Å, 2 Al–O from 4.44 to 1.97 Å, 1 Al–Al from 3.50 to 2.72 Å, 1 O–O from 2.71 to 1.49 Å and 17 more, which may include new bonds.", "It has no moment. A state with 2.3 μB lies 0.38 eV lower in this cell. It was set aside, since it lies higher once each has its estimated correction for band filling. That estimate is rough for such a vacancy, so its moment is unsure. The crystal's gap in r²SCAN is 2.01 eV, and the vacancy leaves 4.0 holes in the valence band or near it. Electrons or holes crowd the band of so small a cell, and an estimate of that, 0.81 eV, has been taken off the energy. Even so, the vacancy's energy can lie 0.5 eV from a lone one's.", "Many real oxides, nitrides and halides trap a hole on one or two anions beside a cation's vacancy, and a functional without exact exchange tends to spread it. So such a vacancy's empty levels may lie much deeper in the gap, and nothing here shows that it is a shallow acceptor.", "A learned potential (PET-OMat) gave DFT its first guess. It also pushed the atoms around this vacancy to look for other minima, and the lowest that it reached in that way led DFT to a higher form. Eight further starting structures for DFT had a new bond or two between the vacancy's anions, or one anion moved into the empty site. Those gave no clearly lower form. The potential also relaxed nearby atoms of other elements into the empty site. Only its lowest result was a further starting structure for DFT, with one Al moved in from 3.5 Å away, though the nearest Al lies at 2.9 Å. That led to the lowest form. A form with the site still empty could persist behind a barrier, which wasn't calculated. Such a search can miss a still lower form. Also relaxed: the same site from a pushed guess, 1.38 eV higher (its largest move is O's 2.00 Å, its shortest new contact is O–O at 1.44 Å and its highest filled level lies about 0.6 eV above the valence band); the same site from a starting structure with bonded anions, 1.76 eV higher (its largest move is O's 1.98 Å, its shortest new contact is O–O at 1.45 Å and its highest filled level lies about 0.7 eV above the valence band); the same site from a starting structure with an anion in the empty site, 1.94 eV higher (its largest move is O's 1.62 Å, its shortest new contact is O–O at 1.36 Å and its highest filled level lies about 0.8 eV above the valence band); the same site from a starting structure with bonded anions, 2.18 eV higher; the same site from the undistorted crystal, 2.35 eV higher; the same site from a starting structure with bonded anions, 2.48 eV higher; the same site from a starting structure with bonded anions, 2.71 eV higher; the same site from a starting structure with bonded anions, 3.23 eV higher; the same site from a starting structure with bonded anions, 3.53 eV higher. Part of that comparison is only on the relaxation's coarser k-points."]}, "run_times": {"this_property": ["The learned potential PET-OMat, relaxations of a supercell with a vacancy (107 atoms, 1 defect position): 94 s on 16 vCPUs (Intel Xeon).", "r²SCAN relaxation in a fixed cell, 18 runs (107 atoms, 9 k-points): from 26 s (15 steps) to 11 min (spin-polarised, 27 steps) on 16 vCPUs, summing to 40 min.", "r²SCAN single point, 30 runs (107 atoms, spin-polarised): from 24 s to 4.0 min (both of those: 9 k-points) on 16 vCPUs, summing to 34 min.", "r²SCAN single point, 2 runs (18 atoms): 5 s (54 k-points) and 5 s (108 k-points) on 4 vCPUs (AMD EPYC).", "r²SCAN relaxation in a fixed cell, 3 runs (9 k-points): from 59 s (108 atoms, 6 steps) to 14 min (107 atoms, 15 steps) on 16 vCPUs (Intel Xeon), summing to 21 min.", "r²SCAN single point, 5 runs (107 atoms): from 47 s (9 k-points) to 8.2 min (9 k-points, spin-polarised) on 4 vCPUs (Intel Xeon), summing to 20 min.", "Together these used 27 vCPU-hours.", "Its runs, timed or not, include those on the perfect crystal, but not any shared ones behind its element's energy.", "Besides those, the learned potential PET-OMat, relaxations with an atom of another element moved into the empty site: 13 min on 16 vCPUs (Intel Xeon), for 64 vacancies at once."]}}